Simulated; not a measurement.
{"formula": "Au4Ge2Bi3", "space_group": "P-1", "property": "optical response and colour of a metal", "method": {"name": "r²SCAN", "program": "dft", "known_error": "In our tests on 21 metals, its reflectance near 633 nm missed the measured one by 4 percentage points in the median, but by 19 to 28 in copper, TiN and AuAl₂, and in an earlier test by 38 in VN."}, "notes": ["The spectrum is that of independent particles, without local fields or spin–orbit coupling. The free electrons' damping isn't calculated, but taken as 0.1 eV. The transitions between bands are smeared by 0.1 eV, and their lifetimes, which would smooth peaks and dips, are left out.", "A reflectance is a flat surface's at normal incidence, and the colour is that of its mirror reflection in daylight. They and ε are means over polarisations. The film is free-standing and has that mean ε, and the sunlight is AM1.5G. The sphere is far smaller than the wavelength, and a value for a range is a mean over photon energy.", "r²SCAN puts the filled d bands of Au too high, so any transitions from them begin too low, in a true metal by some tenths of an eV.", "The lowest plasmon is taken as the first energy at which ε₁ rises through zero with an ε₂ under 2, or under 5 if that zero is sharp. The strongest peak of energy loss can lie far higher. Over 8 eV ε₁ often grazes zero, so the plasmon can be many eV wide, and another zero could have counted. Its energy hasn't been tested against measurement.", "The remaining notes are on the crystal's structure and ground state.", "The crystal's structure is within 0.1 Å of space group C2/m."], "structure": {"cell": {"a": 4.118, "b": 6.553, "c": 8.698, "alpha": 111.07, "beta": 90.2, "gamma": 108.35}, "sites": [["Au", "2i", 0.0754, 0.1485, 0.385], ["Au", "2i", 0.3083, 0.6172, 0.9262], ["Ge", "2i", 0.2954, 0.5917, 0.6247], ["Bi", "1a", 0, 0, 0], ["Bi", "2i", 0.3933, 0.7868, 0.2768]], "relaxed_in": "r²SCAN", "starting_structure": "a calculated one from the Alexandria database"}, "values": {"unscreened_plasma_energy_of_free_electrons_eV": 5.52, "least_unscreened_plasma_energy_over_polarisations_eV": 4.99, "polarisation_of_plasmon_and_onset": "in the direction in which the crystal conducts best", "lowest_plasmon_eV": 11.25, "interband_onset_eV": null, "reflectance_percent": {"450 nm": 71, "550 nm": 71, "633 nm": 72, "650 nm": 72}, "permittivity_at_633_nm": {"ε1": -17, "ε2": 30}, "interband_ε2": {"0.5 eV": 110, "0.75 eV": 78, "1 eV": 62, "1.25 eV": 50, "1.5 eV": 42, "2 eV": 28, "3 eV": 13, "5 eV": 5.2}, "plasmonic_quality_−ε1/ε2_at_633_nm": 0.58, "colour_CIELAB": {"L*": 88, "a*": 0, "b*": 0, "C*": 0}, "sunlight_absorbed_by_an_opaque_piece_percent": 27, "daylight_through_a_10_nm_film_percent": 14, "width_of_hyperbolic_range_eV": 0.0, "absorption_of_a_small_sphere_in_water_um2_per_um3": {"400 to 700 nm": 9.9, "700 to 1350 nm": 2.8}, "mean_interband_ε2_from_800_to_2500_nm": 64}, "ground_state": {"method": "r²SCAN", "program": "dft", "energy_above_hull_meV_per_atom": 77, "magnetic_order": "none"}, "notes_on_the_results": {"notes": ["The free electrons' plasma energy is 5.52 eV (5.9 along a, 5.6 nearly perpendicular to the ab plane and 5.0 at 19° from b). The plasmon is given for light polarised in the direction in which the crystal conducts best. With the transitions between bands, the lowest plasmon lies at 11.25 eV, where that polarisation's ε₁ rises through zero and ε₂, with the free electrons' part, is 1.4.", "For light polarised in the direction in which the crystal conducts best, the ε₂ of the transitions between bands is already over 1 at 0.3 eV, the lowest energy that is looked at, so no onset is given. A clear window, in which it stays under 1 just above the plasmon, is looked for only where the plasmon lies under 5 eV.", "At 633 nm, depending on the polarisation, the reflectance runs from 67 to 74%, a contrast of 7 points.", "The absorption of a small sphere of it in water has no strong, clear peak between 0.5 and 5 eV, but rises to 101 μm² per μm³ by 5 eV. The sphere's plasmon needs ε₁ near −3.5 and a small ε₂."]}, "run_times": {"this_property": ["r²SCAN single point with independent-particle optics (9 atoms, 336 k-points, 168-point k-mesh for the optics, 136 bands, k·p interpolation between the k-points): 2.8 min on 16 vCPUs (Intel Xeon)."]}}